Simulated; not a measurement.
{"material": "I4/mcm TiSb₂(101) on Pm-3m NbO(100)", "family": "joints between two conductors", "design": {"substrate": "NbO", "film": "TiSb2", "fit": 1}, "method": "One abrupt interface between two stoichiometric slabs in vacuum, at 0 K, with the film strained to the substrate. Indices are on the axes of each space group's standard setting. Each crystal was relaxed beforehand in r²SCAN+rVV10 in VASP. The learned potential PET-MAD ranked its faces and endings, and with D3 chose the arrangement, and but for magnetic metals and some other magnets set the film's thinning and inner displacements and each slab's far face, which DFT holds as they are. r²SCAN+rVV10 in our DFT code (PAW, 480 eV, dipole correction) relaxed up to 6 Å on each side of the interface, and the same atoms of each slab alone, for up to three pairs of endings. The values are those of the pair with the highest work of separation less the cost of its two cuts, which is the potential's less what the bare slabs gain in DFT.", "check_against_measurements": {"summary": "The works were compared with published values for 30 pairs. The 6 pairs of solid elements, whose values rest on estimated surface energies, were 0.27 J/m² off (root mean square), but the 24 of a metal on a carbide, nitride or boride, mostly measured as liquid drops and then raised by 28% (the median by which the solid metals' calculated surface energies exceed their liquids' measured surface tensions), were 1.3 J/m² too high on average, and their differences hardly beat predicting none (1.15 against 1.26 J/m²). The work functions of 41 faces, nearly all of elements, were 0.31 eV off, and 0.11 eV too low on average. Works between other compounds, and the distance, are unchecked. About a fifth of the library was added after this comparison: most of its magnets, ordered alloys and semimetals, every crystal of over 24 atoms, and those with Pr, Nd or a noble gas.", "properties": {"work of separation": {"bar": "missed, with an error in a change of 1.18 J/m², against a bar of 0.45 and 1.44 for predicting no change", "least_change_taken_as_resolved": "1.45 J/m²"}, "contact potential": {"bar": "missed, with an error in a change of 0.41 eV, against a bar of 0.30 and 0.82 for predicting no change", "least_change_taken_as_resolved": "0.45 eV"}}}, "warnings": ["Nothing tests how far the two crystals would react in time, or whether this interface could be grown. Other faces, endings or oxygen contents can give very different values."], "substrate": {"formula": "NbO", "space_group": "Pm-3m", "lattice_lengths_A": [4.208, 4.208, 4.208], "face": "(100)", "cells_in_the_ending": 1, "outer_planes_before_relaxing": "Nb₂O, NbO₂ at 2.1 Å", "on_the_relaxed_bare_face": "each element's outermost atom lies at a depth of 0.0 Å for O and 0.4 Å for Nb", "bare_work_function_eV": 3.42}, "film": {"formula": "TiSb2", "space_group": "I4/mcm", "lattice_lengths_A": [6.677, 6.677, 5.785], "face": "(101)", "cells_in_the_ending": 1, "outer_planes_before_relaxing": "Sb, Ti at 0.4 Å, Sb at 0.9 Å, Sb at 2.2 Å", "on_the_relaxed_bare_face": "each element's outermost atom lies at a depth of 0.0 Å for Sb and 0.6 Å for Ti", "note": "The lattice lengths are the unstrained crystal's, and the bare levels the strained film's.", "bare_work_function_eV": 4.48}, "fit": "5 cells of TiSb₂(101) on 8 of NbO(100), with [10-1] along [010], in 141.7 Å² and 234 atoms; the film is strained by +0.8% and −4.7% in the plane and +2.5% along its normal", "values": {"work_of_separation_J_per_m2": 2.64, "shortest_distance_across_A": 2.12, "contact_potential_eV": 1.06}, "standard_errors": {}, "definitions": {"work_of_separation_J_per_m2": "The energy to part the interface into two relaxed slabs, with the film still strained.", "shortest_distance_across_A": "The shortest distance between an atom of the substrate and one of the film.", "contact_potential_eV": "The film's work function less the substrate's, on the bare faces that join."}, "search": ["the learned potential PET-MAD, with D3's dispersion, relaxed 32 placings of 2 pairs of endings, and has a work of separation of 2.88 J/m² for this one", "NbO ends, before relaxing and in one cell of its face, in Nb₂O, NbO₂ at 2.1 Å", "TiSb₂ ends, before relaxing and in one cell of its face, in Sb, Ti at 0.4 Å, Sb at 0.9 Å, Sb at 2.2 Å"], "other_endings": [], "bonding": "shortest distance across 2.12 Å (Ti–O, the film's atom first); contacts within 1.17 times their covalent radii and 0.7 Å of both atoms' shortest: Ti–O 2.8 per nm² at 2.12–2.24 Å, Ti–Nb 2.8 per nm² at 2.68–2.92 Å, Sb–Nb 22.6 per nm² at 2.68–3.38 Å", "structure": {"cell_A": [[-8.417, 0.0, 0.0], [-4.208, -16.834, 0.0], [0.0, 0.0, 38.4]], "symbols": "Nb O O Nb Nb O Nb O O Nb Nb O Nb O O Nb Nb O Nb O O Nb Nb O Nb O O Nb Nb O Nb O O Nb Nb O Nb O O Nb Nb O Nb O O Nb Nb O Nb O O Nb Nb O Nb O O Nb Nb O Nb O O Nb Nb O Nb O O Nb Nb O Nb O O Nb Nb O Nb O O Nb Nb O Nb O O Nb Nb O Nb O O Nb Nb O Nb O O Nb Nb O Nb O O Nb Nb O Nb O O Nb Nb O Nb O O Nb Nb O Nb O O Nb Nb O Nb O O Nb Nb O Nb O O Nb Nb O Nb O O Nb Nb O Sb Ti Sb Sb Ti Sb Sb Ti Sb Sb Ti Sb Sb Ti Sb Sb Ti Sb Sb Ti Sb Sb Ti Sb Sb Ti Sb Sb Ti Sb Sb Ti Sb Sb Ti Sb Sb Ti Sb Sb Ti Sb Sb Ti Sb Sb Ti Sb Sb Ti Sb Sb Ti Sb Sb Ti Sb Sb Ti Sb Sb Ti Sb Sb Ti Sb Sb Ti Sb Sb Ti Sb Sb Ti Sb Sb Ti Sb Sb Ti Sb Sb Ti Sb Sb Ti Sb Sb Ti Sb", "substrate_atoms": 144, "positions_from_the_learned_potential_A": [[-6.31, -10.51, 6.99], [-6.32, -12.62, 6.86], [-8.42, -10.52, 6.87], [-8.42, -10.51, 8.89], [-6.32, -12.63, 8.89], [-8.42, -12.62, 9.06], [-6.32, -10.52, 11.15], [-6.32, -12.62, 11.08], [-8.42, -10.52, 11.08], [-8.46, -10.52, 13.18], [-6.31, -12.61, 13.17], [-8.41, -12.62, 13.22], [-6.31, -10.53, 15.32], [-6.27, -12.63, 15.29], [-8.41, -10.54, 15.28], [-8.57, -10.55, 17.38], [-6.31, -12.67, 17.37], [-8.39, -12.63, 17.26], [-6.31, -6.3, 6.99], [-6.32, -8.41, 6.86], [-8.42, -6.31, 6.87], [-8.42, -6.31, 8.89], [-6.32, -8.42, 8.89], [-8.42, -8.41, 9.06], [-6.32, -6.31, 11.15], [-6.32, -8.41, 11.08], [-8.42, -6.31, 11.08], [-8.32, -6.31, 13.21], [-6.32, -8.36, 13.21], [-8.42, -8.41, 13.23], [-6.33, -6.32, 15.26], [-6.29, -8.43, 15.34], [-8.44, -6.27, 15.33], [-8.52, -6.35, 17.45], [-6.38, -8.71, 17.46], [-8.48, -8.44, 17.16], [-6.31, -2.09, 6.99], [-6.32, -4.2, 6.86], [-8.42, -2.1, 6.87], [-8.42, -2.1, 8.89], [-6.32, -4.22, 8.89], [-8.42, -4.2, 9.06], [-6.32, -2.1, 11.15], [-6.32, -4.2, 11.08], [-8.42, -2.1, 11.08], [-8.5, -2.1, 13.18], [-6.32, -4.31, 13.21], [-8.42, -4.21, 13.2], [-6.31, -2.11, 15.4], [-6.36, -4.21, 15.34], [-8.41, -2.11, 15.29], [-8.37, -2.06, 17.39], [-6.27, -4.1, 17.5], [-8.38, -4.2, 17.48], [-10.52, -10.51, 6.99], [-10.53, -12.62, 6.86], [-4.22, -10.52, 6.87], [-4.21, -10.51, 8.89], [-10.52, -12.63, 8.89], [-4.21, -12.62, 9.06], [-10.52, -10.52, 11.15], [-10.53, -12.62, 11.08], [-4.21, -10.52, 11.08], [-4.16, -10.52, 13.18], [-10.52, -12.65, 13.17], [-4.21, -12.62, 13.19], [-10.52, -10.49, 15.26], [-10.55, -12.62, 15.26], [-4.2, -10.52, 15.31], [-4.1, -10.53, 17.4], [-10.48, -12.85, 17.32], [-4.17, -12.66, 17.36], [-2.11, -6.3, 6.99], [-2.11, -8.41, 6.86], [-4.22, -6.31, 6.87], [-4.21, -6.31, 8.89], [-2.11, -8.42, 8.89], [-4.21, -8.41, 9.06], [-2.11, -6.31, 11.15], [-2.12, -8.41, 11.08], [-4.21, -6.31, 11.08], [-4.32, -6.31, 13.21], [-10.52, -8.49, 13.2], [-4.21, -8.41, 13.21], [-2.12, -6.35, 15.45], [-2.17, -8.41, 15.38], [-4.22, -6.38, 15.33], [-4.18, -6.18, 17.45], [-2.1, -8.39, 17.6], [-4.26, -8.35, 17.57], [-2.11, -2.09, 6.99], [-2.11, -4.2, 6.86], [-4.22, -2.1, 6.87], [-4.21, -2.1, 8.89], [-2.11, -4.22, 8.89], [-4.21, -4.2, 9.06], [-2.11, -2.1, 11.15], [-2.12, -4.2, 11.08], [-4.21, -2.1, 11.08], [-4.13, -2.1, 13.18], [-2.11, -4.11, 13.17], [-4.22, -4.21, 13.24], [-2.1, -2.07, 15.2], [-2.08, -4.22, 15.25], [-4.21, -2.03, 15.31], [-4.24, -2.08, 17.42], [-2.1, -4.09, 17.29], [-4.2, -4.12, 17.17], [-6.31, -14.72, 6.99], [-6.32, -16.83, 6.86], [-8.42, -14.72, 6.87], [-8.42, -14.72, 8.89], [-2.11, -0.01, 8.89], [-8.42, -16.83, 9.06], [-6.32, -14.72, 11.15], [-6.32, -16.83, 11.08], [-8.42, -14.73, 11.08], [-8.46, -14.73, 13.17], [-2.1, -0.08, 13.18], [-8.42, -16.83, 13.18], [-6.3, -14.74, 15.35], [-6.33, -16.82, 15.32], [-8.4, -14.77, 15.28], [-8.34, -14.7, 17.38], [-2.09, -0.01, 17.46], [-8.41, -16.81, 17.39], [-10.52, -14.72, 6.99], [-10.53, -16.83, 6.86], [-4.22, -14.72, 6.87], [-4.21, -14.72, 8.89], [-6.32, -0.01, 8.89], [-4.21, -16.83, 9.06], [-10.52, -14.72, 11.15], [-10.53, -16.83, 11.08], [-4.21, -14.73, 11.08], [-4.16, -14.73, 13.17], [-10.52, -16.75, 13.16], [-4.21, -16.83, 13.22], [-10.51, -14.74, 15.19], [-6.3, -0.0, 15.27], [-4.19, -14.7, 15.28], [-4.25, -14.78, 17.38], [-10.53, -16.82, 17.35], [-4.21, -16.83, 17.3], [-6.51, -9.48, 31.54], [-4.62, -7.39, 30.98], [-7.11, -6.14, 30.8], [-8.75, -8.26, 29.47], [-2.91, -7.22, 28.83], [-5.46, -8.33, 28.41], [-6.96, -6.23, 27.11], [-9.52, -7.3, 26.65], [-7.88, -9.59, 26.18], [-5.19, -8.3, 24.88], [-7.73, -7.22, 24.49], [-10.35, -8.28, 24.07], [-7.61, -9.56, 22.85], [-6.0, -7.23, 22.21], [-8.68, -6.2, 22.08], [-10.23, -8.33, 20.76], [-4.35, -7.89, 19.64], [-7.23, -7.51, 19.75], [-10.71, -12.85, 31.54], [-8.82, -10.76, 30.98], [-2.9, -9.51, 30.8], [-4.54, -11.62, 29.47], [-7.12, -10.59, 28.83], [-9.67, -11.7, 28.41], [-2.75, -9.6, 27.11], [-5.32, -10.67, 26.65], [-3.67, -12.96, 26.18], [-9.4, -11.66, 24.88], [-3.55, -10.61, 24.44], [-6.07, -11.71, 23.93], [-3.43, -12.95, 22.45], [-10.18, -10.7, 22.31], [-4.39, -9.53, 21.92], [-5.8, -10.83, 19.64], [-8.22, -10.09, 20.24], [-10.56, -11.04, 19.39], [-6.51, -2.75, 31.54], [-4.62, -0.66, 30.98], [-11.32, -16.24, 30.8], [-8.75, -1.52, 29.47], [-2.91, -0.49, 28.83], [-5.46, -1.6, 28.41], [-11.17, -16.33, 27.11], [-1.11, -0.57, 26.65], [-7.88, -2.86, 26.18], [-5.19, -1.56, 24.88], [-7.72, -0.49, 24.4], [-1.86, -1.51, 23.75], [-7.68, -2.87, 22.49], [-6.01, -0.63, 22.05], [-4.32, -16.35, 21.8], [-2.03, -2.13, 19.53], [-4.16, -0.1, 19.55], [-6.4, -1.86, 19.38], [-6.51, -16.21, 31.54], [-4.62, -14.13, 30.98], [-7.11, -12.87, 30.8], [-8.75, -14.99, 29.47], [-11.33, -13.95, 28.83], [-5.46, -15.06, 28.41], [-6.96, -12.96, 27.11], [-9.52, -14.03, 26.65], [-7.88, -16.33, 26.18], [-5.19, -15.03, 24.88], [-7.75, -13.96, 24.35], [-10.3, -15.04, 23.76], [-7.68, -16.28, 22.42], [-5.95, -14.05, 22.17], [-8.33, -12.76, 21.59], [-10.34, -14.82, 19.58], [-4.09, -13.02, 19.49], [-6.32, -14.72, 19.42], [-2.3, -6.11, 31.54], [-8.82, -4.03, 30.98], [-2.9, -2.77, 30.8], [-4.54, -4.89, 29.47], [-7.12, -3.85, 28.83], [-1.25, -4.96, 28.41], [-2.75, -2.86, 27.11], [-5.32, -3.93, 26.65], [-3.67, -6.23, 26.18], [-9.4, -4.93, 24.88], [-3.51, -3.81, 24.46], [-6.11, -4.86, 23.92], [-3.51, -6.14, 22.81], [-1.81, -3.94, 22.1], [-4.33, -2.93, 21.79], [-5.5, -5.1, 20.11], [-8.3, -4.22, 19.65], [-2.26, -5.76, 19.42]], "relaxed_positions_A": [[-6.31, -10.51, 6.99], [-6.32, -12.62, 6.86], [-8.42, -10.52, 6.87], [-8.42, -10.51, 8.89], [-6.32, -12.63, 8.89], [-8.42, -12.62, 9.06], [-6.32, -10.52, 11.15], [-6.32, -12.62, 11.08], [-8.42, -10.52, 11.08], [-8.43, -10.51, 13.17], [-6.31, -12.62, 13.17], [-8.42, -12.62, 13.21], [-6.32, -10.53, 15.29], [-6.3, -12.62, 15.27], [-8.41, -10.54, 15.23], [-8.58, -10.56, 17.37], [-6.37, -12.61, 17.38], [-8.43, -12.63, 17.16], [-6.31, -6.3, 6.99], [-6.32, -8.41, 6.86], [-8.42, -6.31, 6.87], [-8.42, -6.31, 8.89], [-6.32, -8.42, 8.89], [-8.42, -8.41, 9.06], [-6.32, -6.31, 11.15], [-6.32, -8.41, 11.08], [-8.42, -6.31, 11.08], [-8.42, -6.31, 13.22], [-6.31, -8.41, 13.19], [-8.42, -8.41, 13.23], [-6.33, -6.33, 15.34], [-6.3, -8.42, 15.3], [-8.43, -6.29, 15.31], [-8.44, -6.37, 17.47], [-6.35, -8.65, 17.44], [-8.46, -8.46, 17.11], [-6.31, -2.09, 6.99], [-6.32, -4.2, 6.86], [-8.42, -2.1, 6.87], [-8.42, -2.1, 8.89], [-6.32, -4.22, 8.89], [-8.42, -4.2, 9.06], [-6.32, -2.1, 11.15], [-6.32, -4.2, 11.08], [-8.42, -2.1, 11.08], [-8.42, -2.11, 13.18], [-6.32, -4.21, 13.19], [-8.42, -4.21, 13.21], [-6.3, -2.12, 15.25], [-6.36, -4.21, 15.3], [-8.42, -2.11, 15.27], [-8.4, -2.05, 17.37], [-6.27, -4.12, 17.45], [-8.39, -4.2, 17.36], [-10.52, -10.51, 6.99], [-10.53, -12.62, 6.86], [-4.22, -10.52, 6.87], [-4.21, -10.51, 8.89], [-10.52, -12.63, 8.89], [-4.21, -12.62, 9.06], [-10.52, -10.52, 11.15], [-10.53, -12.62, 11.08], [-4.21, -10.52, 11.08], [-4.21, -10.51, 13.18], [-10.52, -12.62, 13.16], [-4.21, -12.62, 13.21], [-10.52, -10.49, 15.27], [-10.55, -12.62, 15.23], [-4.21, -10.52, 15.27], [-4.1, -10.51, 17.35], [-10.49, -12.8, 17.31], [-4.22, -12.66, 17.25], [-2.11, -6.3, 6.99], [-2.11, -8.41, 6.86], [-4.22, -6.31, 6.87], [-4.21, -6.31, 8.89], [-2.11, -8.42, 8.89], [-4.21, -8.41, 9.06], [-2.11, -6.31, 11.15], [-2.12, -8.41, 11.08], [-4.21, -6.31, 11.08], [-4.22, -6.32, 13.22], [-10.52, -8.41, 13.19], [-4.21, -8.41, 13.22], [-2.12, -6.33, 15.34], [-2.15, -8.41, 15.32], [-4.22, -6.34, 15.31], [-4.23, -6.16, 17.46], [-2.08, -8.45, 17.6], [-4.23, -8.32, 17.4], [-2.11, -2.09, 6.99], [-2.11, -4.2, 6.86], [-4.22, -2.1, 6.87], [-4.21, -2.1, 8.89], [-2.11, -4.22, 8.89], [-4.21, -4.2, 9.06], [-2.11, -2.1, 11.15], [-2.12, -4.2, 11.08], [-4.21, -2.1, 11.08], [-4.22, -2.11, 13.19], [-2.11, -4.21, 13.16], [-4.21, -4.21, 13.23], [-2.12, -2.07, 15.24], [-2.07, -4.2, 15.23], [-4.21, -2.03, 15.28], [-4.22, -2.13, 17.45], [-2.13, -4.06, 17.28], [-4.2, -4.13, 17.0], [-6.31, -14.72, 6.99], [-6.32, -16.83, 6.86], [-8.42, -14.72, 6.87], [-8.42, -14.72, 8.89], [-2.11, -0.01, 8.89], [-8.42, -16.83, 9.06], [-6.32, -14.72, 11.15], [-6.32, -16.83, 11.08], [-8.42, -14.73, 11.08], [-8.41, -14.72, 13.18], [-2.11, 0.01, 13.17], [-8.42, -16.83, 13.2], [-6.31, -14.73, 15.29], [-6.33, -16.82, 15.28], [-8.42, -14.77, 15.28], [-8.41, -14.69, 17.38], [-2.06, -0.04, 17.42], [-8.41, -16.82, 17.31], [-10.52, -14.72, 6.99], [-10.53, -16.83, 6.86], [-4.22, -14.72, 6.87], [-4.21, -14.72, 8.89], [-6.32, -0.01, 8.89], [-4.21, -16.83, 9.06], [-10.52, -14.72, 11.15], [-10.53, -16.83, 11.08], [-4.21, -14.73, 11.08], [-4.23, -14.72, 13.18], [-10.52, -16.83, 13.15], [-4.21, -16.83, 13.21], [-10.53, -14.73, 15.23], [-6.29, -0.0, 15.23], [-4.21, -14.71, 15.25], [-4.21, -14.81, 17.39], [-10.56, -16.79, 17.3], [-4.21, -16.84, 17.15], [-6.5, -9.44, 31.56], [-4.61, -7.35, 31.0], [-7.1, -6.1, 30.82], [-8.75, -8.22, 29.49], [-2.91, -7.18, 28.85], [-5.45, -8.29, 28.43], [-6.95, -6.19, 27.13], [-9.52, -7.26, 26.67], [-7.88, -9.55, 26.2], [-5.18, -8.26, 24.9], [-7.73, -7.17, 24.51], [-10.35, -8.23, 24.07], [-7.62, -9.5, 22.85], [-5.98, -7.17, 22.23], [-8.64, -6.14, 22.04], [-10.1, -8.29, 20.65], [-4.25, -7.92, 19.49], [-7.13, -7.57, 19.76], [-10.71, -12.81, 31.56], [-8.82, -10.72, 31.0], [-2.9, -9.47, 30.82], [-4.54, -11.58, 29.49], [-7.12, -10.55, 28.85], [-9.66, -11.66, 28.43], [-2.75, -9.56, 27.13], [-5.31, -10.63, 26.67], [-3.67, -12.92, 26.2], [-9.39, -11.62, 24.9], [-3.56, -10.56, 24.44], [-6.08, -11.66, 23.94], [-3.46, -12.91, 22.4], [-10.18, -10.64, 22.28], [-4.35, -9.44, 21.89], [-5.68, -10.77, 19.62], [-8.15, -10.17, 20.23], [-10.56, -11.02, 19.41], [-6.5, -2.71, 31.56], [-4.61, -0.62, 31.0], [-11.31, -16.2, 30.82], [-8.75, -1.48, 29.49], [-2.91, -0.44, 28.85], [-5.45, -1.56, 28.43], [-11.16, -16.29, 27.13], [-1.1, -0.53, 26.67], [-7.88, -2.82, 26.2], [-5.18, -1.52, 24.9], [-7.72, -0.44, 24.45], [-1.87, -1.45, 23.76], [-7.69, -2.8, 22.55], [-6.03, -0.59, 22.03], [-4.37, -16.43, 21.81], [-1.98, -2.1, 19.53], [-4.16, -0.11, 19.5], [-6.45, -1.81, 19.4], [-6.5, -16.17, 31.56], [-4.61, -14.09, 31.0], [-7.1, -12.83, 30.82], [-8.75, -14.95, 29.49], [-11.33, -13.91, 28.85], [-5.45, -15.02, 28.43], [-6.95, -12.92, 27.13], [-9.52, -13.99, 26.67], [-7.88, -16.29, 26.2], [-5.18, -14.99, 24.9], [-7.76, -13.91, 24.4], [-10.34, -14.99, 23.8], [-7.76, -16.21, 22.44], [-6.0, -14.08, 22.15], [-8.26, -12.69, 21.57], [-10.39, -14.87, 19.56], [-4.1, -13.03, 19.41], [-6.35, -14.7, 19.39], [-2.29, -6.07, 31.56], [-8.82, -3.99, 31.0], [-2.9, -2.73, 30.82], [-4.54, -4.85, 29.49], [-7.12, -3.81, 28.85], [-1.25, -4.92, 28.43], [-2.75, -2.82, 27.13], [-5.31, -3.89, 26.67], [-3.67, -6.19, 26.2], [-9.39, -4.89, 24.9], [-3.51, -3.77, 24.48], [-6.11, -4.8, 23.97], [-3.46, -6.08, 22.8], [-1.81, -3.89, 22.07], [-4.33, -2.87, 21.76], [-5.53, -5.04, 20.09], [-8.35, -4.21, 19.59], [-2.32, -5.65, 19.48]], "largest_force_eV_per_A": 0.069}, "run_times": ["structure search with the learned potential PET-MAD and D3 (234 atoms): 600 s on 16 vCPUs (AMD EPYC).", "r²SCAN+rVV10 relaxation of a slab in our DFT code, 3 runs (90 to 234 atoms): 175 to 1,384 s each on 16 vCPUs (Intel Xeon).", "r²SCAN+rVV10 single point of a slab in our DFT code (234 atoms): 247 s on 60 vCPUs (AMD EPYC).", "r²SCAN+rVV10 single point of a slab in our DFT code, 2 runs (90 to 144 atoms): 183 to 204 s each on 16 vCPUs (Intel Xeon)."]}